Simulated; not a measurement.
{"formula": "Cs3Sm3NpS8", "space_group": "R-3m", "property": "effective masses", "method": {"name": "r²SCAN+rVV10 without spin–orbit coupling or phonons, as the bare bands' conductivity masses, averaged over each edge's carriers at 300 K", "program": "Our DFT code and BoltzTraP2 26.3.1 (and our DFT code for the ground state's spin–orbit coupling)"}, "notes": ["A carrier's mass is the harmonic mean over directions.", "The distance to the next band is the least at one k-point, among the states within 0.1 eV of the edge.", "The masses are averaged over magnetic domains.", "Real 4f levels, which are left out, can lie within the gap, and then take the place of a band edge.", "The moments are held in their order, which a real crystal may have lost at 300 K. Another order, even of nearly the same energy, can halve or double a heavy mass.", "Values are capped at 50 mₑ. A heavier mass is only rough, and the interpolation's noise can make it far too light.", "In reality an actinide's 5f bands are much changed by spin–orbit coupling and by correlation, which are left out, so the figures for any edge that is made of them are only a rough guide.", "The remaining notes are on the crystal's structure and ground state.", "Sm is calculated as trivalent, with its 4f electrons held in the core, so their moment and levels are left out. Its PAW file is pslibrary's, regenerated with an added f projector that was set by agreement with VASP.", "Sm's empty 4f level may really lie below the conduction band, and narrow the gap.", "A partly filled 5f shell has several states in r²SCAN, and a calculation can end in one that is up to 0.1 eV per atom above the lowest, with another gap and another ranking of the magnetic orders.", "The ground state's moments on neptunium are the spins alone, without the orbital moments that spin–orbit coupling brings. The real moments on neptunium, and their order, may be quite different, or they may vanish.", "r²SCAN puts the filled 5f levels of neptunium too high and the empty ones too low, so the real gap may be much wider than r²SCAN's.", "With spin–orbit coupling a gap in r²SCAN+rVV10 is usually too narrow, so it needn't be nearer the real one than the gap without.", "r²SCAN+rVV10 can choose the wrong magnetic order, or give one to a crystal that really has none."], "caution": "Some of these results are doubtful; see the notes after them.", "structure": {"cell": {"a": 8.194, "c": 24.44}, "sites": [["Cs", "9d", 0.5, 0, 0.5], ["Sm", "9e", 0.5, 0, 0], ["Np", "3a", 0, 0, 0], ["S", "6c", 0, 0, 0.2718], ["S", "18h", 0.1613, 0.8387, 0.06]], "relaxed_in": "r²SCAN+rVV10", "starting_structure": "a calculated one from the Alexandria database"}, "values": {"electron_mass_mₑ": 4.2, "electron_masses_by_direction_mₑ": {"in the ab plane": 2.8, "along c": "over 50"}, "electron_density_of_states_mass_mₑ": 6.3, "effective_density_of_conduction_states_at_300_K_per_cm3": 3.9e+20, "distance_to_the_next_conduction_band_of_its_spin_eV": 0.06, "hole_mass_mₑ": 7.4, "hole_masses_by_direction_mₑ": {"in the ab plane": 5.4, "along c": 29}, "hole_density_of_states_mass_mₑ": 5.5, "effective_density_of_valence_states_at_300_K_per_cm3": 3.2e+20, "distance_to_the_next_valence_band_of_its_spin_eV": 0.03}, "ground_state": {"method": "r²SCAN+rVV10", "program": "Our DFT code, and our DFT code for spin–orbit coupling", "energy_above_hull_meV_per_atom": 0, "magnetic_order_without_4f_moments": "antiferromagnetic"}, "notes_on_the_results": {"notes": ["Electrons: 2.84 mₑ in the ab plane and 210 along c, with a harmonic mean of 4.23. Their density-of-states mass, with all bands and valleys, is 6.27 mₑ. At the edge's own wavevector, the next band of its spin lies 0.10 eV higher. Among the states within 0.1 eV of the edge, that vertical distance falls to about 0.06 eV.", "HSE06 puts a band edge in another valley, so the masses may differ from these.", "The gap of these bands, 1.47 eV, is well under HSE06's, 2.89, so their edges may be other states than the real ones, or have other shapes.", "The magnetic cell is twice as large as the crystal's primitive cell. That folds the bands, so the next band can be the same one, brought from another wavevector.", "The remaining notes are on the crystal's structure and ground state.", "The earlier builds can't add it with PAW files that hold 4f electrons in the core. The runs started from the ground state's moments, but not from its filling of the f orbitals, and may have ended in another. The two runs' gaps are 1.38 eV with the coupling and 1.55 eV without it, and the gap that is given adds that change to the ground state's own. The run with the coupling was started afresh, and also from the state without it. The starts ended within 0.1 meV per atom of each other, and the first is given."], "on_the_method": {"known_error": "We have no test on magnets or on bands as narrow as its electrons' and holes', whose masses depend strongly on the functional, and whose real carriers often hop as small polarons."}}, "run_times": {"this_property": ["Our DFT code, r²SCAN+rVV10 single point with band energies, 5 runs (30 atoms, 48 k-points, spin-polarised): from 5.6 min (bands at 22 k-points) to 13 min (bands at 320 k-points) on 16 vCPUs (Intel Xeon), summing to 46 min.", "BoltzTraP2, band interpolation and Boltzmann transport (30 atoms, 14 bands, 399 irreducible k-points): 4 s on 4 vCPUs (AMD EPYC).", "Together these used 12 vCPU-hours."]}}